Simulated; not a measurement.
{"formula": "Ca2Ir2GaAl3", "space_group": "Cm", "property": "Mössbauer parameters", "of": {"nucleus": "193Ir"}, "method": {"name": "r²SCAN", "program": "dft", "known_error": "These runs use's own PAW data, which differ from the ground state's."}, "notes": ["Spin–orbit coupling is left out, which can move the gradients at and beside Ir. In our tests it moved some heavy elements' by next to nothing, and Bi's in Bi₂Se₃ by over half."], "values": {"sites": {"Ir1": {"isomer_shift_mm_per_s": 1.26, "quadrupole_splitting_mm_per_s": 2.4, "Vzz_1e21_V_per_m2": 15.5, "asymmetry": 0.21, "Vzz_axis": "along a"}, "Ir2": {"isomer_shift_mm_per_s": 1.18, "quadrupole_splitting_mm_per_s": 2.42, "Vzz_1e21_V_per_m2": 15.7, "asymmetry": 0.1, "Vzz_axis": "along a"}}, "mean_isomer_shift_mm_per_s": 1.22}, "structure": {"cell": {"a": 10.643, "b": 4.166, "c": 7.192, "beta": 90.21}, "sites": [["Ca", "2a", 0, 0, 0], ["Ca", "2a", 0.1137, 0, 0.5057], ["Ir", "2a", 0.2718, 0, 1.0014], ["Ir", "2a", 0.8394, 0, 0.5004], ["Ga", "2a", 0.3927, 0, 0.6959], ["Al", "2a", 0.3808, 0, 0.3131], ["Al", "2a", 0.729, 0, 0.1923], ["Al", "2a", 0.7298, 0, 0.8107]], "relaxed_in": "r²SCAN", "starting_structure": "a calculated one from the Open Quantum Materials Database"}, "ground_state": {"method": "r²SCAN", "program": "dft", "energy_above_hull_meV_per_atom": 48, "magnetic_order": "none"}, "notes_on_the_results": {"notes": ["The parameters are for atoms at rest. Velocities are for the γ ray of 73 keV. The splitting has the sign of eQVzz, for the ground level's tabulated quadrupole moment Q of +751 mb (Stone, IAEA, INDC(NDS)-0833, 2021). A site's number counts its element's sites in the structure's order.", "By Löwdin's projections in the DFT code, Ir1's d orbitals hold 8.27 electrons, and dxy + dx²−y² − (dxz + dyz)/2 − dz² is −0.08, with z along the axis of Vzz; Ir2's d orbitals hold 8.26 electrons, and dxy + dx²−y² − (dxz + dyz)/2 − dz² is −0.10, with z along the axis of Vzz. These counts move charge from anions to cations, so they compare only between sites with like neighbours, and to about 0.03 electron. A positive imbalance makes Vzz more positive, but uneven p orbitals, which aren't counted, often outweigh it.", "The isomer shift is against Ir metal, from the density at the nucleus by a straight line that is fitted to the measured shifts of 7 sites. So few sites make the known error itself unsure, and five of them are complex ions, which we calculated in salts of our own choice."]}, "run_times": {"this_property": ["r²SCAN single point with electric field gradients (8 atoms, 2,520 k-points): 4.6 min on 4 vCPUs (Intel Xeon).", "r²SCAN single point with electric field gradients on a coarser k-mesh as a check (8 atoms, 1,296 k-points): 2.4 min on 4 vCPUs (Intel Xeon).", "r²SCAN single point (8 atoms, 540 k-points): 16 s on 16 vCPUs (AMD EPYC).", "Together these used 32 vCPU-minutes."]}}